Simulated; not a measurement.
{"formula": "Y4Au3Zn", "space_group": "Pmm2", "property": "electric field gradients and quadrupole couplings", "method": {"name": "r²SCAN", "program": "dft", "known_error": "These runs use's own PAW data, which differ from the ground state's."}, "notes": ["The gradients are for atoms at rest. Vzz is the tensor's principal value of largest size. A coupling is the size of eQVzz/h, for the isotope's tabulated quadrupole moment Q (Stone, IAEA, INDC(NDS)-0833, 2021). A site's number counts its element's sites in the structure's order.", "Spin–orbit coupling is left out, which can move the gradients at and beside Au. In our tests it moved some heavy elements' by next to nothing, and Bi's in Bi₂Se₃ by over half."], "caution": "Some of these results are doubtful; see the notes after them.", "values": {"sites": {"Y1": {"Vzz_1e21_V_per_m2": -2.23, "asymmetry": 0.04}, "Y2": {"Vzz_1e21_V_per_m2": 1.42, "asymmetry": 0.66}, "Y3": {"Vzz_1e21_V_per_m2": -1.79, "asymmetry": 0.71}, "Y4": {"Vzz_1e21_V_per_m2": -1.9, "asymmetry": 0.24}, "Au1": {"Vzz_1e21_V_per_m2": 23.1, "asymmetry": 0.15, "Vzz_axis": "along a", "isotope": "197Au", "quadrupole_coupling_size_MHz": 306, "highest_NQR_line_MHz": 154}, "Au2": {"Vzz_1e21_V_per_m2": 22.9, "asymmetry": 0.09, "Vzz_axis": "along a", "isotope": "197Au", "quadrupole_coupling_size_MHz": 303, "highest_NQR_line_MHz": 152}, "Au3": {"Vzz_1e21_V_per_m2": 30.7, "asymmetry": 0.16, "Vzz_axis": "along a", "isotope": "197Au", "quadrupole_coupling_size_MHz": 406, "highest_NQR_line_MHz": 204}, "Zn": {"Vzz_1e21_V_per_m2": 4.71, "asymmetry": 0.12, "isotope": "67Zn", "quadrupole_coupling_size_MHz": 13.9, "highest_NQR_line_MHz": 4.16}}}, "structure": {"cell": {"a": 3.734, "b": 4.602, "c": 11.041}, "sites": [["Y", "1a", 0, 0, 0], ["Y", "1b", 0, 0.5, 0.2811], ["Y", "1c", 0.5, 0, 0.5], ["Y", "1d", 0.5, 0.5, 0.7775], ["Au", "1a", 0, 0, 0.7269], ["Au", "1b", 0, 0.5, 0.5522], ["Au", "1c", 0.5, 0, 0.2176], ["Zn", "1d", 0.5, 0.5, 0.0605]], "relaxed_in": "r²SCAN", "starting_structure": "a calculated one from the Alexandria database"}, "ground_state": {"method": "r²SCAN", "program": "dft", "energy_above_hull_meV_per_atom": 15, "magnetic_order": "none"}, "notes_on_the_results": {"notes": ["By Löwdin's projections in the DFT code, Au1's d orbitals hold 9.57 electrons, and dxy + dx²−y² − (dxz + dyz)/2 − dz² is −0.03, with z along the axis of Vzz; Au2's d orbitals hold 9.57 electrons, and dxy + dx²−y² − (dxz + dyz)/2 − dz² is −0.03, with z along the axis of Vzz; Au3's d orbitals hold 9.57 electrons, and dxy + dx²−y² − (dxz + dyz)/2 − dz² is −0.02, with z along the axis of Vzz. These counts move charge from anions to cations, so they compare only between sites with like neighbours, and to about 0.03 electron. A positive imbalance makes Vzz more positive, but uneven p orbitals, which aren't counted, often outweigh it.", "The gradient at Au1, Au2 and Au3 is less sure than the known error says. Those of linear gold(I) were 11 to 38% too small, and those of square-planar gold(III) up to 1.9 mm/s off, most of all where the measured one is near zero.", "At Y1, Y2, Y3, Y4 and Zn, a coarser mesh of k-points may change the gradient by up to a quarter, or by 0.04 × 10²¹ V/m² where it is small."]}, "run_times": {"this_property": ["r²SCAN single point with electric field gradients (8 atoms, 2,080 k-points): 4.0 min on 4 vCPUs (Intel Xeon).", "r²SCAN single point with electric field gradients on a coarser k-mesh as a check (8 atoms, 960 k-points): 1.7 min on 4 vCPUs (Intel Xeon).", "r²SCAN single point (8 atoms, 480 k-points): 51 s on 4 vCPUs (AMD EPYC).", "Together these used 26 vCPU-minutes."]}}